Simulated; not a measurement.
{"formula": "Ag2ZnScF7", "space_group": "Imm2", "property": "Pockels effect", "method": {"name": "r²SCAN perturbation theory for χ⁽²⁾, the Raman tensors, the Born charges and the vibrations at Γ, in a clamped cell at 0 K and at low optical frequency", "program": "The DFT code, with our own scripts for combining those by Veithen, Gonze and Ghosez's formula", "known_error": "The error of these figures isn't known, since our tests against measurement counted no such run."}, "notes": ["The remaining notes are on the crystal's structure and ground state.", "r²SCAN puts Cu's and Ag's filled d levels too high, so such a compound's gap is typically 1 to 2 eV too narrow, and can close."], "caution": "Some of these results are doubtful; see the notes after them.", "structure": {"cell": {"a": 7.445, "b": 10.61, "c": 7.785}, "sites": [["Ag", "4c", 0.2431, 0, 0], ["Ag", "4d", 0, 0.2635, 0.2146], ["Zn", "4c", 0.2477, 0, 0.4661], ["Sc", "4d", 0, 0.2485, 0.7186], ["F", "2a", 0, 0, 0.3762], ["F", "2b", 0, 0.5, 0.0489], ["F", "4d", 0, 0.1552, 0.948], ["F", "4d", 0, 0.3474, 0.4932], ["F", "8e", 0.1979, 0.133, 0.6458], ["F", "8e", 0.1999, 0.3663, 0.7857]], "relaxed_in": "r²SCAN", "starting_structure": "a calculated one from the Materials Cloud three-dimensional crystals database, as copied in the data set Massive Atomic Diversity"}, "values": {"largest_r_pm_per_V": null, "largest_n3r_pm_per_V": null, "largest_n3r_over_the_permittivity_along_the_field_pm_per_V": null}, "ground_state": {"method": "r²SCAN", "program": "dft", "energy_above_hull_meV_per_atom": 12, "magnetic_order": "none"}, "notes_on_the_results": {"notes": ["This run failed a check, so its figures are only in these notes, as calculated, and aren't given as values. A polar vibration, at 17 cm⁻¹, is too near zero to tell whether the crystal would distort, since for such a vibration a real frequency under 20 cm⁻¹ can't be told from an imaginary one. That vibration's kinetic energy is 83% Ag and 12% F. The polar vibrations' springs are so weak, above all that of the one at 17 cm⁻¹, that an error of 0.06 eV/Å² in the force constants could change the result by more than a quarter.", "The electrons' response keeps r²SCAN's own gap, which is about 2.4 eV on its k-mesh, though a mesh can miss the band edges. The cell is clamped, as above its acoustic resonances, so the part that a piezoelectric strain adds is left out.", "r in pm/V, with its electrons' and its ions' parts in brackets, and x, y and z along a, b and c: r₄₂ = +1.48 (−0.08, +1.56), r₁₃ = +0.83 (−0.06, +0.89), r₂₃ = +0.81 (−0.08, +0.89), r₃₃ = +0.08 (−0.08, +0.16), r₅₁ = 0.00 (−0.06, +0.05), and symmetry gives the rest.", "The largest coefficient for any polarisation of the light and direction of the field is 1.55 pm/V, for light polarised at θ = 47° from z and φ = 90° from x, and a field at θ = 72° from z and φ = 90° from x. The clamped permittivity along that field is 29.4.", "Of that coefficient, taken as positive, the electrons give −0.10 pm/V and the ions +1.65. The ions' largest parts come from the vibrations at 17 cm⁻¹ (+0.99 pm/V, with its kinetic energy 83% on Ag and 12% on F) and 65 cm⁻¹ (+0.47 pm/V, with 50% on Ag, 33% on F and 14% on Zn). With the force constants stiffer by an assumed error of 0.06 eV/Å², the largest r would be about 1.01 pm/V. With them as much softer, it could change far more.", "The electrons' refractive index n at low frequency is 1.623 for light polarised along a, 1.611 along b and 1.603 along c. A field E changes the refractive index n by −n³rE/2.", "The product n³r reaches 6.42 pm/V, for about the same light and field as r.", "The ratio of n³r to the clamped permittivity along the field reaches 0.27 pm/V, for light polarised at θ = 58° from z and φ = 90° from x, and a field at θ = 32° from z and φ = 57° from x. There n is 1.609, the clamped permittivity is 16.9, and r is 1.11 pm/V, of which the electrons give −0.10 pm/V and the ions +1.21. The ions' largest parts come from the vibrations at 17 cm⁻¹ (+0.43 pm/V, with its kinetic energy 83% on Ag and 12% on F) and 45 cm⁻¹ (+0.34 pm/V, with 79% on Ag and 14% on F). With the force constants stiffer by an assumed error of 0.06 eV/Å², the r in the largest n³r over the permittivity would be about 0.81 pm/V. With them as much softer, it could change far more."]}, "run_times": {"this_property": ["r²SCAN DFPT Raman tensors and χ⁽²⁾ with their ground state (22 atoms, 3×3×3 k-mesh, further k-points of its own for the field's response): 2.9 min on 16 vCPUs (AMD EPYC).", "r²SCAN DFPT Γ-point phonons, permittivity and Born charges with their ground state (22 atoms, 48 k-points, further k-points of its own for the field's response): 1.7 min on 16 vCPUs (AMD EPYC).", "Together these used 74 vCPU-minutes."]}}